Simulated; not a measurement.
{"formula": "Rb3KU2Se6", "space_group": "C2/m", "property": "refractive index and optical absorption", "method": {"name": "r²SCAN+rVV10 by independent particles, moved to HSE06's gap, without excitons, local fields, phonons or spin–orbit coupling", "program": "dft", "known_error": "We have no test on magnets, and in our tests on 54 other crystals with direct gaps over 1.2 eV, it missed the refractive index measured below the gap by 3% on average."}, "notes": ["Spin–orbit coupling, which is left out, splits a partly filled f shell, and may change the gap and this spectrum markedly.", "The onsets share the error of HSE06's gap. We have no test on such magnets, and in our tests on four magnetic dioxides of actinides HSE06 missed the measured gap by 0.3 eV on average.", "Coordinates of k are in the reciprocal axes of the conventional cell.", "The remaining notes are on the crystal's structure and ground state.", "A partly filled 5f shell has several states in r²SCAN, and a calculation can end in one that is up to 0.1 eV per atom above the lowest, with another gap and another ranking of the magnetic orders.", "The ground state's moments on uranium are the spins alone, without the orbital moments that spin–orbit coupling brings. The real moments on uranium, and their order, may be quite different, or they may vanish.", "r²SCAN puts the filled 5f levels of uranium too high and the empty ones too low, so the real gap may be much wider than r²SCAN's.", "With spin–orbit coupling a gap in r²SCAN+rVV10 is usually too narrow, so it needn't be nearer the real one than the gap without.", "r²SCAN+rVV10 can choose the wrong magnetic order, or give one to a crystal that really has none."], "caution": "Some of these results are doubtful; see the notes after them.", "values": {"refractive_index_at_long_wavelengths": 2.13, "electronic_permittivity": 4.53, "refractive_index_at_589_nm": 2.24, "refractive_index_at_589_nm_by_polarisation": {"at 15° from c": 2.09, "at 32° from a": 2.3, "along b": 2.33}, "birefringence_at_long_wavelengths": 0.164, "birefringence_at_589_nm": 0.237, "abbe_number": null, "onset_of_direct_absorption_at_1_per_μm_eV": 2.55, "onset_above_band_gap_eV": 0.1, "onset_of_direct_absorption_at_10_per_μm_eV": 3.35, "direct_absorption_at_589_nm_per_μm": 0, "efficiency_of_an_ideal_solar_cell_0.5_μm_thick_by_direct_absorption_percent": 8.4}, "structure": {"cell": {"a": 19.98, "b": 4.354, "c": 9.426, "beta": 106.7}, "sites": [["Rb", "2a", 0, 0, 0], ["Rb", "4i", 0.3459, 0, 0.6657], ["K", "2c", 0, 0, 0.5], ["U", "4i", 0.3317, 0, 0.1685], ["Se", "4i", 0.173, 0, 0.6361], ["Se", "4i", 0.1803, 0, 0.0525], ["Se", "4i", 0.4718, 0, 0.2396]], "relaxed_in": "r²SCAN+rVV10", "starting_structure": "a calculated one from the Alexandria database"}, "ground_state": {"method": "r²SCAN+rVV10", "program": "dft", "energy_above_hull_meV_per_atom": 15, "magnetic_order": "antiferromagnetic"}, "notes_on_the_results": {"notes": ["Every transition is moved up by 1.75 eV, which makes the least direct gap 2.53 eV, as in HSE06. The band gap in HSE06 is 2.45 eV, and without phonons nothing is absorbed between the two.", "The transition across r²SCAN+rVV10's least direct gap, at the zone-boundary point k = (1, 0, 0), is forbidden or nearly so: its Kane energy 2|p|²/m is under 0.01 eV. The first transition at that point whose mean Kane energy is 1 eV or more lies 2.72 eV higher.", "Some polarisation reaches 1 per μm at 2.53 eV, and each has done so by 3.19 eV. But they don't all reach it at once until 3.63 eV.", "Up to 10 eV, the mean ε₂, smoothed by 0.1 eV, has 5 peaks, of which the lowest in energy and the most prominent are 0.57 at 2.9 eV, 2.3 at 3.9 eV, 5.2 at 6.1 eV and 5.2 at 9.1 eV.", "The mean index rises by 0.1503 from 656 to 486 nm, for an Abbe number of 8.3, which doesn't count, since the crystal absorbs at or near those wavelengths.", "Sunlight (AM1.5G) offers 6.8 mA/cm² above the band gap of 2.45 eV, of which a film 500 nm thick on a mirror, with no reflection at its front, absorbs 4.3 by direct transitions. With only the radiative loss of a perfect absorber with that gap, a film's efficiency would be 8.4%. That is as uncertain as the absorption near the edge.", "The shift exceeds the gap that it corrects, so the strength of the absorption near the edge is uncertain. Where that absorption is strong, the index is uncertain too, even at long wavelengths. In a magnet one shift for all transitions is crude, and those within an ion's own shell, which colour many such crystals, are missing. With uranium, spin–orbit coupling could lower the edge by anything from almost nothing to about 1.2 eV, and no value from this spectrum is corrected for that. If p, d or f levels of uranium form a band edge, spin–orbit coupling mixes them, which can brighten a weak or forbidden transition, though not one that parity forbids, and can shrink the spread between polarisations. r²SCAN+rVV10 misplaces the f levels of uranium, so the transitions from or to them are unreliable."]}, "run_times": {"this_property": ["HSE06 single point with band energies, 2 runs (12 atoms, 30 k-points, bands at 7 k-points, spin-polarised): 28 to 38 min each on 16 vCPUs (Intel Xeon).", "PBEsol+U single point, 2 runs (12 atoms, 10 k-points, spin-polarised): 35 s to 3.9 min each on 4 vCPUs (Intel Xeon).", "PBEsol+U search for the lowest filling of the orbitals (12 atoms, 10 k-points, spin-polarised, light settings): 7.2 min on 4 vCPUs (Intel Xeon).", "HSE06 single point with band energies, with its SCF unconverged (12 atoms, 30 k-points, bands at 7 k-points, spin-polarised): 5.2 min on 16 vCPUs (Intel Xeon).", "r²SCAN+rVV10 single point with independent-particle optics, 2 runs (12 atoms, 108 k-points, spin-polarised): 13 min (1 k-point for the optics, 44 empty bands) and 40 min (92 empty bands, k·p interpolation between the k-points) on 16 vCPUs (Intel Xeon).", "Together these used 34 vCPU-hours."]}}